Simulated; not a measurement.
{"formula": "BaCe2NiS5", "space_group": "I4/mcm", "property": "magnetic ground state among collinear orders", "method": {"name": "r²SCAN", "program": "dft", "known_error": "On compounds of Ce, Yb and the actinides in our tests, it told rightly whether a magnet has a net moment or is an antiferromagnet in 29 of 41, and gave moments to 30 of 43 that have no magnetic order. Its competing phases and elements may have used any of our builds. Put on one zero, their energies agreed within 0.13 meV per atom in nine of ten, but about one magnetic run in fifty ended in another state."}, "notes": ["The moments are spins alone, and a site's is that within a sphere whose radius is about 0.4 of its atom's shortest bond.", "A label such as S2 counts that element's sites, in the structure's order.", "r²SCAN leaves the 4f electron of trivalent Ce at the Fermi level, which can make an insulator a metal. A partly filled 4f shell has several states in r²SCAN, and a calculation can end in one that is up to 0.1 eV per atom above the lowest.", "Beside the open 4f shell of trivalent Ce, Eu or Yb, the gap in r²SCAN usually opens at the 4f levels, and was 4 to 8 times too narrow in our tests on five oxides.", "The moment on Ce is the spin alone, without the orbital moment, which opposes the spin and is usually larger."], "caution": "Some of these results are doubtful; see the notes after them.", "structure": {"cell": {"a": 7.855, "c": 13.516}, "sites": [["Ba", "4a", 0, 0, 0.25], ["Ce", "8h", 0.1624, 0.6624, 0], ["Ni", "4b", 0, 0.5, 0.25], ["S", "4c", 0, 0, 0], ["S", "16l", 0.1455, 0.6455, 0.3645]], "relaxed_in": "r²SCAN", "starting_structure": "a calculated one from the Alexandria database"}, "values": {"magnetic_order": "antiferromagnetic", "kind_of_order_is_decided_in_this_method": true, "net_moment_μB_per_formula_unit": 0.0, "site_moments_μB": {"Ce": [0.91, -0.91], "Ni": [1.23, -1.23], "S2": [0.06, -0.06]}, "list_of_orders": [{"order": "spins opposed in none of the Ni–Ni pairs at 5.55 Å, all at 6.78 Å and none of the Ce–Ce pairs at 3.66 Å", "energy_meV_per_magnetic_atom": -16.3}, {"order": "the ground state's order (spins opposed in none of the Ni–Ni pairs at 5.55 Å, all at 6.78 Å and all of the Ce–Ce pairs at 3.66 Å)", "energy_meV_per_magnetic_atom": -15.5}, {"order": "spins opposed in all of the Ni–Ni pairs at 5.55 Å, all at 6.78 Å and half of the Ce–Ce pairs at 3.66 Å", "energy_meV_per_magnetic_atom": -11.6}, {"order": "parallel spins", "energy_meV_per_magnetic_atom": 0}, {"order": "Ce opposed to Ni", "energy_meV_per_magnetic_atom": 6.3}]}, "ground_state": {"method": "r²SCAN", "program": "dft", "energy_above_hull_meV_per_atom": 9}, "notes_on_the_results": {"notes": ["By their coarse meshes of k-points, the list's energies can be several meV off.", "Ni spins are parallel out to 5.55 Å, and opposed in all of the Ni–Ni pairs at 6.76 Å and in none at 7.85 Å. Ce spins are opposed in all of the Ce–Ce pairs at 3.61 Å and in half at 4.16 Å.", "This is the lowest state found from 20 collinear starts. The list's distances and energies, per Ce or Ni atom, are from rougher runs with fewer k-points, on the structure to which parallel spins first relaxed. With the two compared states relaxed and with the full k-points, this state lies 10.4 meV per Ce or Ni atom below parallel spins. The order that is lowest in the list ends 2.2 meV per Ce or Ni atom above this one. The list leaves out further states, from −11.2 up.", "Parallel spins gain 11.0 meV per Ce or Ni atom on leaving the crystal's symmetry, under which the electrons share a degenerate level's orbitals equally. That comes from filling some of those orbitals rather than others, together with the distortion, and mostly from the filling if the atoms hardly move. The comparison of the orders allows for it.", "In its magnetic order, a distortion strains the crystal by up to 0.6% and shifts atoms by up to 0.07 Å, which is averaged out in the structure that is given. Before that averaging, Ce has 8 S at 2.81 to 3.05 Å."]}}